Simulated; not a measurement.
{"formula": "Mg2InGa4", "space_group": "P1", "property": "relaxed structure and formation energy", "method": {"name": "r²SCAN", "program": "dft", "known_error": "On alloys and other crystals with few anions or none in our tests, it missed measured formation enthalpies by 0.05 eV per atom and volumes by 1.5% on average. Its competing phases and elements may have used any of our builds. Put on one zero, their energies agreed within 0.13 meV per atom in nine of ten, but about one magnetic run in fifty ended in another state."}, "notes": ["The hull is built from a list of measured and predicted phases of these elements, in the same method. Most of those were relaxed by a learned potential and then loosely by DFT, which in a few left the potential's cell as it was.", "The states at the Fermi level are averaged over about 0.1 eV.", "A label such as Mg1 counts that element's sites, in the structure's order.", "The formation energy is relative to hcp Mg, tetragonal In and α-Ga.", "Our list of phases has no other structure of this formula, so none was compared."], "caution": "Some of these results are doubtful; see the notes after them.", "structure": {"cell": {"a": 5.561, "b": 6.234, "c": 8.445, "alpha": 93.3, "beta": 102.06, "gamma": 98.16}, "sites": [["Mg", "1a", 0, 0, 0], ["Mg", "1a", 0.171, 0.4967, 0.918], ["Mg", "1a", 0.3468, 0.4785, 0.5611], ["Mg", "1a", 0.5083, 0.8274, 0.2511], ["In", "1a", 0.5841, 0.0159, 0.6116], ["In", "1a", 0.8976, 0.6589, 0.6147], ["Ga", "1a", -0.026, 0.6459, 0.223], ["Ga", "1a", 0.0688, 0.0358, 0.3786], ["Ga", "1a", 0.1347, 0.1111, 0.701], ["Ga", "1a", 0.25, 0.3462, 0.2265], ["Ga", "1a", 0.4509, 0.9192, 0.9106], ["Ga", "1a", 0.6826, 0.5985, 0.8969], ["Ga", "1a", 0.6106, 0.2865, 0.0702], ["Ga", "1a", 0.7225, 0.3096, 0.3838]], "relaxed_in": "r²SCAN", "before_relaxation": {"source": "a calculated one from the Alexandria database", "space_group": "P1", "cell": {"a": 5.636, "b": 6.241, "c": 8.739, "alpha": 93.62, "beta": 102.84, "gamma": 102.73}, "sites": [["Mg", "1a", 0, 0, 0], ["Mg", "1a", 0.1127, 0.5099, 0.93], ["Mg", "1a", 0.3559, 0.5683, 0.5234], ["Mg", "1a", 0.5693, 0.8677, 0.2428], ["In", "1a", 0.6662, 0.101, 0.6367], ["In", "1a", 0.9242, 0.7136, 0.6176], ["Ga", "1a", 0.0302, 0.6832, 0.2364], ["Ga", "1a", 0.1561, 0.0787, 0.4009], ["Ga", "1a", 0.2209, 0.1998, 0.7197], ["Ga", "1a", 0.3184, 0.3729, 0.2163], ["Ga", "1a", 0.4273, 0.9149, 0.8939], ["Ga", "1a", 0.6147, 0.5776, 0.8486], ["Ga", "1a", 0.6741, 0.3014, 0.0611], ["Ga", "1a", 0.8018, 0.3354, 0.379]]}}, "values": {"formation_energy_eV_per_atom": -0.038, "energy_above_hull_meV_per_atom": 94, "cohesive_energy_eV_per_atom": 2.49, "band_gap_eV": 0.0, "states_at_fermi_level_per_eV_per_atom": 0.29, "unenhanced_sommerfeld_coefficient_mJ_per_K2_per_mol_of_atoms": 0.68, "density_g_per_cm3": 5.2, "volume_Å3_per_atom": 20.16, "magnetic_order": "none", "dimensions_of_bonding": 3, "is_polar": true, "nearest_neighbours_Å": {"Ga–Ga": 2.53, "In–Ga": 2.76, "Mg–Ga": 2.79}, "neighbours": {"Mg1": "8 Ga at 2.79 to 3.13 Å, 3 Mg (1 at 3.26, 1 at 3.48 and 1 at 3.50 Å) and 2 In at 3.61 and 3.68 Å [1 more Ga at 3.52 Å]", "Mg2": "7 Ga at 2.79 to 3.15 Å, 1 In at 3.00 Å and 4 Mg at 3.26 to 3.48 Å", "Mg3": "7 Ga at 2.82 to 3.47 Å, 4 In at 2.99 to 3.39 Å and 2 Mg at 3.36 and 3.67 Å", "Mg4": "9 Ga at 2.92 to 3.61 Å, 2 In at 3.12 and 3.67 Å and 3 Mg (1 at 3.42, 1 at 3.50 and 1 at 3.67 Å)", "In1": "5 Ga at 2.85 to 3.14 Å, 1 In at 3.01 Å and 4 Mg at 3.12 to 3.61 Å", "In2": "6 Ga (3 at 2.76 to 2.92 and 3 at 3.33 to 3.64 Å), 5 Mg (3 at 2.99 to 3.04 and 2 at 3.67 to 3.68 Å) and 1 In at 3.01 Å", "Ga1": "5 Ga at 2.58 to 2.91 Å, 5 Mg at 2.98 to 3.47 Å and 1 In at 3.42 Å", "Ga2": "4 Ga at 2.59 to 2.75 Å, 4 Mg at 3.11 to 3.27 Å and 2 In at 3.14 and 3.33 Å", "Ga3": "2 Ga at 2.68 Å, 3 Mg (1 at 2.86, 1 at 2.87 and 1 at 2.89 Å) and 3 In (1 at 2.89, 1 at 2.92 and 1 at 2.96 Å)", "Ga4": "4 Ga at 2.58 to 2.73 Å and 4 Mg (2 at 2.79, 1 at 2.82 and 1 at 3.11 Å)", "Ga5": "3 Ga (1 at 2.53, 1 at 2.54 and 1 at 2.68 Å), 1 In at 2.85 Å and 4 Mg (2 at 2.87, 1 at 2.92 and 1 at 2.95 Å)", "Ga6": "3 Ga (2 at 2.54 and 1 at 2.86 Å), 4 Mg at 2.83 to 3.04 Å and 1 In at 2.90 Å", "Ga7": "5 Ga at 2.53 to 2.84 Å and 3 Mg (1 at 3.02, 1 at 3.12 and 1 at 3.35 Å)", "Ga8": "4 Ga at 2.58 to 2.91 Å, 2 In at 2.76 and 2.88 Å and 3 Mg (1 at 3.08, 1 at 3.12 and 1 at 3.47 Å) [2 more Ga at 3.45 to 3.55 Å]"}, "lowest_mixture_of_other_formulas": [{"formula": "Mg2Ga5", "space_group": "I4/mmm", "share_of_atoms": 0.667, "formation_energy_eV_per_atom": -0.137, "structure_is_from": "the Materials Project"}, {"formula": "MgInGa", "space_group": "F-43m", "share_of_atoms": 0.286, "formation_energy_eV_per_atom": -0.144, "structure_is_from": "Alexandria"}, {"formula": "In", "share_of_atoms": 0.048}], "energy_above_that_mixture_meV_per_atom": 94}, "notes_on_the_results": {"notes": ["DFT reaches this structure both by itself and after a learned potential has taken the relaxation's first steps. No distortion of lower symmetry was looked for, except any that an order of spins or orbitals brings, so the crystal may be unstable against one.", "The crystal's relaxation moved far from the starting structure.", "No moments survive from a start with parallel spins.", "Its electrons could fill whole bands, but these overlap the next by at least 1.62 eV."]}, "run_times": {"relaxation_and_ground_state": ["The learned potential PET-MAD, first guess at the structure, which DFT may not use (14 atoms): 15 s on 4 vCPUs (Intel Xeon).", "r²SCAN single point, 4 runs (14 atoms): from 13 s (40 k-points, spin-polarised) to 36 s (324 k-points) on 16 vCPUs (AMD EPYC), summing to 90 s.", "r²SCAN single point (14 atoms, 36 k-points, spin-polarised): 41 s on 4 vCPUs (AMD EPYC).", "r²SCAN relaxation, 5 runs (14 atoms): from 23 s (60 k-points, 7 steps) to 85 s (324 k-points, 6 steps) on 16 vCPUs (AMD EPYC), summing to 4.7 min.", "r²SCAN single point with band energies (14 atoms, 196 k-points, bands at 388 k-points): 53 s on 16 vCPUs (AMD EPYC).", "Together these used 1.9 vCPU-hours."]}}